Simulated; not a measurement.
{"formula": "Na2InSbCl6", "space_group": "R3", "property": "relaxed structure and formation energy", "method": {"name": "r²SCAN+rVV10", "program": "dft"}, "notes": ["A learned potential took the relaxation's first steps, and DFT finished it. No distortion of lower symmetry was looked for, except any that an order of spins or orbitals brings, so the crystal may be unstable against one.", "The values with spin–orbit coupling rest on a further run, with no atom moved. All the others leave it out.", "The hull is built from a list of measured and predicted phases of these elements, in the same method. Most of those were relaxed by a learned potential and then loosely by DFT, which in a few left the potential's cell as it was.", "A label such as Na1 counts that element's sites, in the structure's order.", "The formation energy is relative to bcc Na, fcc In, rhombohedral Sb and Cl₂ molecules.", "Our list of phases has no other structure of this formula, so none was compared.", "The gap of a halide in r²SCAN+rVV10 is typically 25 to 35% too narrow, by our tests.", "With spin–orbit coupling a gap in r²SCAN+rVV10 is usually too narrow, so it needn't be nearer the real one than the gap without."], "values": {"formation_energy_eV_per_atom": -1.459, "energy_above_hull_meV_per_atom": 134, "cohesive_energy_eV_per_atom": 3.02, "band_gap_eV": 2.97, "gap_is_direct": false, "least_direct_gap_eV": 3.05, "density_g_per_cm3": 2.96, "volume_Å3_per_atom": 27.79, "magnetic_order": "none", "formation_energy_with_spin_orbit_eV_per_atom": -1.453, "band_gap_with_spin_orbit_eV": 2.71, "least_direct_gap_with_spin_orbit_eV": 2.73, "dimensions_of_bonding": 3, "is_polar": true, "nearest_neighbours_Å": {"Sb–Cl": 2.59, "Na–Cl": 2.71, "In–Cl": 3.13}, "neighbours": {"Na1": "6 Cl (3 at 2.75 and 3 at 2.78 Å) [NaCl₆ octahedron, angles 79 to 96°]", "Na2": "6 Cl (3 at 2.71 and 3 at 2.89 Å) [NaCl₆ octahedron, angles 73 to 103°]", "In": "6 Cl at 3.13 Å [InCl₆ octahedron, angles 78 to 108°]", "Sb": "6 Cl (3 at 2.59 and 3 at 2.78 Å) [SbCl₆ octahedron, angles 82 to 98°]", "Cl1": "2 Na at 2.71 and 2.78 Å, 1 Sb at 2.78 Å and 1 In at 3.13 Å", "Cl2": "1 Sb at 2.59 Å, 2 Na at 2.75 and 2.89 Å and 1 In at 3.13 Å"}, "shortest_distances_of_other_pairs_Å": {"Na–In": 3.72, "Na–Sb": 3.75}, "lowest_mixture_of_other_formulas": [{"formula": "Na3InCl6", "space_group": "P-31c", "share_of_atoms": 0.667, "formation_energy_eV_per_atom": -1.877, "structure_is_from": "the Materials Project"}, {"formula": "InCl3", "space_group": "C2/m", "share_of_atoms": 0.133, "formation_energy_eV_per_atom": -1.461, "structure_is_by_analogy": true}, {"formula": "SbCl3", "space_group": "Pnma", "share_of_atoms": 0.133, "formation_energy_eV_per_atom": -1.099, "structure_is_from": "the Materials Project"}, {"formula": "Sb", "share_of_atoms": 0.067}], "energy_above_that_mixture_meV_per_atom": 134}, "structure": {"cell": {"a": 7.15, "c": 18.832}, "sites": [["Na", "3a", 0, 0, 0], ["Na", "3a", 0, 0, 0.479], ["In", "3a", 0, 0, 0.1973], ["Sb", "3a", 0, 0, 0.678], ["Cl", "9b", 0.0157, 0.3459, 0.7506], ["Cl", "9b", 0.03, 0.6073, 0.257]], "relaxed_in": "r²SCAN+rVV10", "before_relaxation": {"source": "a calculated one from the Alexandria database", "space_group": "R3", "cell": {"a": 7.268, "c": 19.65}, "sites": [["Na", "3a", 0, 0, 0], ["Na", "3a", 0, 0, 0.4813], ["In", "3a", 0, 0, 0.1925], ["Sb", "3a", 0, 0, 0.6796], ["Cl", "9b", 0.0144, 0.3361, 0.7507], ["Cl", "9b", 0.0364, 0.6268, 0.2616]]}}, "notes_on_the_results": {"notes": ["Through its 6 Cl, Na1 shares a face with 1 In, edges with 3 Sb, and corners with 6 Na (Na–Cl–Na 129 to 149°) and 3 In. Through its 6 Cl, Na2 shares a face with 1 Sb, edges with 3 In, and corners with 6 Na (Na–Cl–Na 129 to 149°) and 3 Sb. Through its 6 Cl, In shares a face with 1 Na, edges with 3 Na, and corners with 3 Na and 6 Sb. Through its 6 Cl, Sb shares a face with 1 Na, edges with 3 Na, and corners with 3 Na and 6 In.", "No moments survive from a start with parallel spins.", "The band gap is indirect, from Γ to a point near k = (0, 0.33, 0.5). The least direct gap lies at Γ. Here k is in the reciprocal axes of the conventional cell."], "on_the_method": {"known_error": "On compounds with a large volume per atom in our tests, it missed measured formation enthalpies by 0.06 eV per atom and volumes by 1.7% on average. Its competing phases and elements may have used any of our builds. Put on one zero, their energies agreed within 0.13 meV per atom in nine of ten, but about one magnetic run in fifty ended in another state."}}, "run_times": {"relaxation_and_ground_state": ["The learned potential PET-MAD, first guess at the structure, which DFT may not use (10 atoms): 15 s on 4 vCPUs (AMD EPYC).", "r²SCAN+rVV10 single point, 2 runs (10 atoms): 13 s (3×3×3 k-mesh) and 27 s (50 k-points, spin-polarised) on 4 vCPUs (Intel Xeon).", "r²SCAN+rVV10 relaxation, 2 runs (10 atoms): 10 s (162 k-points, 2 steps) and 12 s (50 k-points, 10 steps) on 16 vCPUs (Intel Xeon).", "r²SCAN+rVV10 single point with band energies, 3 runs (10 atoms, 50 k-points): from 19 s (bands at 15 k-points) to 30 s (bands at 41 k-points) on 4 vCPUs (Intel Xeon), summing to 69 s.", "r²SCAN+rVV10+SOC single point with band energies, 2 runs (10 atoms, 3×3×3 k-mesh): 8 s (with a search for the band edges over many further k-points) and 9 s (bands at 10 k-points) on 16 vCPUs (Intel Xeon).", "Together these used 19 vCPU-minutes."]}}